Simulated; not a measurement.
{"formula": "Ba2Ge3", "space_group": "Cmcm", "property": "orbital make-up of the electronic states", "method": {"name": "r²SCAN, with Löwdin's projections of the states", "program": "our DFT code", "known_error": "In our tests on 61 crystals, our DFT code and VASP agreed within 0.05 eV on a centre and 1 point on a share nine times in ten, but another choice of orbitals often changes a share by 10 to 60% of itself, and typically moves a centre by 0.1 eV, or by 0.3 for an early metal's d and 0.7 for a metal's p."}, "notes": ["Our DFT code projects the states on free atoms' orbitals, made orthogonal by Löwdin's method, and our own script averages over energy, so counts and shares are approximate.", "A shell's centre is the mean energy of the middle 80% of its filled states, over all its element's atoms, and its marks are the means around their 10% and 90% points. Its count includes its share of the bonds, so a formally empty shell has one too.", "Energies are from the Fermi level, and states are counted down to −17 eV. A shell may have gaps between its marks, so its centre is a mean and needn't be a level. Weight in a distant band can pull a mark far out, and the centre too.", "Densities of states are of both spins, and are converged to about 5%, except beside narrow peaks and in dips. Those at the Fermi level are averaged over about 0.1 eV, so beside a steep edge they take in its tail.", "The rest of the states lies in shells that aren't named, such as most elements' outer s, or in no orbital, as between the atoms. Most metals' empty p shells aren't projected on, so their neighbours' counts and shares take in part of that weight.", "The empty d shell of Ba is projected on for the shares, and not for the counts.", "The d shell of Ba is wide enough to take in part of the neighbours' states, so its weight at the Fermi level can be too high.", "These states are calculated without spin–orbit coupling, which would split Ba 5p."], "caution": "The crystal's structure or ground state is in some doubt; see the notes after the results.", "structure": {"cell": {"a": 5.026, "b": 27.393, "c": 4.366}, "sites": [["Ba", "4c", 0, 0.0707, 0.25], ["Ba", "4c", 0, 0.7995, 0.25], ["Ge", "4c", 0, 0.3831, 0.25], ["Ge", "4c", 0, 0.4771, 0.25], ["Ge", "4c", 0, 0.6694, 0.25]], "relaxed_in": "r²SCAN", "starting_structure": "a calculated one from the Alexandria database"}, "values": {"filled_shells": {"Ba 5p": {"electrons_per_atom": 6.0, "centre_eV": -13.91, "lower_mark_eV": -14.3, "upper_mark_eV": -13.3}, "Ge 4s": {"electrons_per_atom": 1.5, "centre_eV": -8.44, "lower_mark_eV": -10.8, "upper_mark_eV": -3.9}, "Ge 4p": {"electrons_per_atom": 3.3, "centre_eV": -2.67, "lower_mark_eV": -8.1, "upper_mark_eV": -0.6}}, "states_at_the_fermi_level_per_eV_per_atom": 0.56, "mean_states_per_eV_per_atom_in_ranges_from_the_fermi_level": {"−1.5 to 0 eV": 0.44, "−0.3 to 0 eV": 0.51, "0 to 0.3 eV": 0.45, "0 to 1.5 eV": 0.55}, "shares_at_the_fermi_level_percent": {"Ge 4p": 47, "Ba 5d": 31, "Ge 4s": 16, "the rest": 6}, "states_at_the_fermi_level_per_eV_per_atom_of_its_element": {"Ba 5d": 0.43, "Ge 4s": 0.15, "Ge 4p": 0.44}}, "ground_state": {"method": "r²SCAN", "program": "our DFT code", "energy_above_hull_meV_per_atom": 64, "magnetic_order": "none"}, "notes_on_the_results": {"notes": ["Within 1.5 eV of the Fermi level the density of states, per eV and atom and averaged over about 0.1 eV, is highest (0.87) at +1.10 eV. Within 1.5 eV of the Fermi level it is lowest (0.34) at −1.45 eV.", "The remaining notes are on the crystal's structure and ground state.", "Learned potentials relaxed some other structures of this formula and put them higher, and DFT didn't calculate them, so one may still be lower."]}, "run_times": {"this_property": ["Our DFT code, r²SCAN single point with density of states, 2 runs (10 atoms, 392 k-points, 2,535-point k-mesh for the density of states): 62 to 63 s each on 16 vCPUs (AMD EPYC).", "Of these, the runs added for the analysis of the shells (methods run: r²SCAN) used 17 vCPU-minutes.", "Of these, the runs added for the analysis of the Fermi level (methods run: r²SCAN) used 17 vCPU-minutes.", "A calculation may also rest on runs that weren't added for it."]}}